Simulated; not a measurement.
{"formula": "LiBiNiF6", "space_group": "P4_2nm", "property": "magnetic ground state among collinear orders", "method": {"name": "r²SCAN+U (U = 2.4 eV on Ni)", "program": "dft", "known_error": "On oxides and halides with a U in our tests, it told rightly whether a magnet has a net moment or is an antiferromagnet in 158 of 184, missed measured ordered moments by 0.3 μB on average, and gave an order to 10 of 11 that really have none. Its competing phases and elements may have used any of our builds. Put on one zero, their energies agreed within 0.13 meV per atom in nine of ten, but about one magnetic run in fifty ended in another state."}, "notes": ["The moments are spins alone, and a site's is that within a sphere whose radius is about 0.4 of its atom's shortest bond.", "The values with spin–orbit coupling rest on a further run, with no atom moved and the spins started along c. All the others leave it out.", "In our tests on five chlorides and bromides, the gap in r²SCAN with a U was up to 1.5 eV too narrow. We have tested no fluoride, whose gap may be several eV too narrow.", "With spin–orbit coupling a gap in r²SCAN+U is usually too narrow, so it needn't be nearer the real one than the gap without."], "caution": "Some of these results are doubtful; see the notes after them.", "structure": {"cell": {"a": 4.931, "c": 9.722}, "sites": [["Li", "2a", 0, 0, 0], ["Bi", "2a", 0, 0, 0.3349], ["Ni", "2a", 0, 0, 0.6697], ["F", "4c", 0.1773, 0.1773, 0.8332], ["F", "4c", 0.2025, 0.2025, 0.5199], ["F", "4c", 0.2117, 0.2117, 0.1589]], "relaxed_in": "r²SCAN+U (U = 2.4 eV on Ni)", "starting_structure": "a calculated one from the Alexandria database"}, "values": {"magnetic_order": "antiferromagnetic", "kind_of_order_is_decided_in_this_method": false, "net_moment_μB_per_formula_unit": 0.0, "site_moments_μB": {"Ni": [1.76, -1.76]}, "with_spin_orbit": {"sizes_of_spin_moments_μB": {"Ni": 1.75}}, "without_it_on_the_same_k_points": {"sizes_of_spin_moments_μB": {"Ni": 1.76}}, "list_of_orders": [{"order": "the ground state's order (spins opposed in half of the Ni–Ni pairs at 4.93 Å and half at 5.98 Å)", "energy_meV_per_magnetic_atom": -0.3}, {"order": "spins opposed in all of the Ni–Ni pairs at 4.93 Å and half at 5.98 Å", "energy_meV_per_magnetic_atom": -0.2}, {"order": "parallel spins", "energy_meV_per_magnetic_atom": 0}, {"order": "spins opposed in none of the Ni–Ni pairs at 4.93 Å and half at 5.98 Å", "energy_meV_per_magnetic_atom": 0.1}]}, "ground_state": {"method": "r²SCAN+U", "program": "dft", "energy_above_hull_meV_per_atom": 69}, "notes_on_the_results": {"notes": ["By their coarse meshes of k-points, the list's energies can be several meV off.", "The lowest orders that were compared lie within 1 meV per magnetic atom of each other, so in this method the crystal would order only below about 10 K, if at all, unless other pairs of spins couple more strongly.", "The magnetic order is undecided, since the lowest states are too close to rank with confidence. One of them has a net moment of 2.0 μB per formula unit, and the values are for another. Spins are opposed in half of the Ni–Ni pairs at 4.93 Å and in half at 5.98 Å. The spins form (100) layers 2.5 Å apart, two up and two down.", "This is the lowest state found from eight collinear starts. The list's distances and energies, per Ni, are from rougher runs with fewer k-points, on the structure relaxed from parallel spins. With the full k-points, and relaxed only where that promised a gain, this state lies 0.3 meV per Ni below parallel spins. Relaxing this order promised next to no gain, so its structure is the one to which the parallel start relaxed. In the rougher runs, an opposed order at −0.2 meV per Ni has a gap in r²SCAN+U that is 0.07 eV wider than parallel spins'. The list leaves out further states, from +0.1 up.", "The ground state's band edges weren't searched for again with spin–orbit coupling, so its gap with that may be too wide."]}}